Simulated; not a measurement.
{"formula": "CuIn4AlSe8", "space_group": "P-42m", "property": "Raman spectrum", "method": {"name": "harmonic modes at Γ, from force constants by displacements in r²SCAN+rVV10, and Born charges and Raman tensors by perturbation theory in r²SCAN, with Placzek's formula for a powder's areas at 532 nm and 300 K, off resonance", "program": "The DFT code, with our own scripts for the modes, their symmetries and their areas", "known_error": "In our tests on 40 insulators, half of 110 measured Raman lines were met within 1.4%, and nine in ten within 7%."}, "notes": ["Strongest means of largest area. Widths aren't calculated, and a narrow line may stand taller.", "Only a few kinds of bond are examined in naming a mode's motion, so it may also stretch others.", "The remaining notes are on the crystal's structure and ground state.", "r²SCAN+rVV10 puts Cu's and Ag's filled d levels too high, so such a compound's gap is typically 0.6 to 1.1 eV too narrow, and can close."], "caution": "Some of these results are doubtful; see the notes after them.", "structure": {"cell": {"a": 5.789, "c": 11.211}, "sites": [["Cu", "1a", 0, 0, 0], ["In", "4m", 0, 0.5, 0.2447], ["Al", "1b", 0.5, 0.5, 0.5], ["Se", "4n", 0.2436, 0.2436, 0.3952], ["Se", "4n", 0.2562, 0.2562, 0.8927]], "relaxed_in": "r²SCAN+rVV10", "starting_structure": "a calculated one, made by putting other elements into a structure from the Materials Project or the Crystallography Open Database and relaxing it with the learned potential PET-OMat"}, "values": {"lines_allowed_by_symmetry": 25, "strongest_line_cm-1": null, "strongest_line_percent_of_area": null, "strongest_line_efficiency_1e-9_per_cm_per_sr": null, "total_efficiency_1e-9_per_cm_per_sr": null, "lines": [{"frequency_cm-1": 41, "symmetry": "E", "area_percent_of_strongest": null, "kinetic_energy_and_motion": "Se 43%, In 40%, Cu 17%"}, {"frequency_cm-1": 52, "symmetry": "E", "area_percent_of_strongest": null, "kinetic_energy_and_motion": "Se 45%, In 41%"}, {"frequency_cm-1": 65, "symmetry": "B1", "area_percent_of_strongest": null, "kinetic_energy_and_motion": "In 73%, Se 27%"}, {"frequency_cm-1": 67, "symmetry": "B2", "area_percent_of_strongest": null, "kinetic_energy_and_motion": "Cu 55%, Se 44%"}, {"frequency_cm-1": 71, "symmetry": "A1", "area_percent_of_strongest": null, "kinetic_energy_and_motion": "Se 55%, In 45%"}, {"frequency_cm-1": 73, "symmetry": "E", "area_percent_of_strongest": null, "kinetic_energy_and_motion": "Se 67%, In 25%"}, {"frequency_cm-1": 79, "symmetry": "E", "area_percent_of_strongest": null, "kinetic_energy_and_motion": "In 51%, Se 48%"}, {"frequency_cm-1": 89, "symmetry": "E", "area_percent_of_strongest": null, "kinetic_energy_and_motion": "Se 48%, In 45%"}, {"frequency_cm-1": 122, "symmetry": "B2", "area_percent_of_strongest": null, "kinetic_energy_and_motion": "Se 86%"}, {"frequency_cm-1": 130, "symmetry": "A1", "area_percent_of_strongest": null, "kinetic_energy_and_motion": "Se 99%"}, {"frequency_cm-1": 142, "symmetry": "B2", "area_percent_of_strongest": null, "kinetic_energy_and_motion": "Se 83%"}, {"frequency_cm-1": 160, "symmetry": "A1", "area_percent_of_strongest": null, "kinetic_energy_and_motion": "Se 94%"}, {"frequency_cm-1": 165, "symmetry": "B2", "area_percent_of_strongest": null, "kinetic_energy_and_motion": "Se 72%, Cu 23%; stretches Cu–Se"}, {"frequency_cm-1": 165, "symmetry": "E", "area_percent_of_strongest": null, "kinetic_energy_and_motion": "Cu 51%, Se 37%; stretches Cu–Se"}, {"frequency_cm-1": 174, "symmetry": "E", "area_percent_of_strongest": null, "kinetic_energy_and_motion": "Se 60%, In 34%"}, {"frequency_cm-1": 189, "symmetry": "E", "area_percent_of_strongest": null, "kinetic_energy_and_motion": "Se 68%, In 30%"}, {"frequency_cm-1": 191, "symmetry": "B1", "area_percent_of_strongest": null, "kinetic_energy_and_motion": "Se 97%"}, {"frequency_cm-1": 195, "symmetry": "A1", "area_percent_of_strongest": null, "kinetic_energy_and_motion": "Se 98%"}, {"frequency_cm-1": 212, "symmetry": "E", "area_percent_of_strongest": null, "kinetic_energy_and_motion": "Se 52%, In 47%"}, {"frequency_cm-1": 213, "symmetry": "B2", "area_percent_of_strongest": null, "kinetic_energy_and_motion": "In 56%, Se 44%"}, {"frequency_cm-1": 222, "symmetry": "E", "area_percent_of_strongest": null, "kinetic_energy_and_motion": "Se 64%, In 36%"}, {"frequency_cm-1": 232, "symmetry": "B1", "area_percent_of_strongest": null, "kinetic_energy_and_motion": "Se 75%, In 25%"}, {"frequency_cm-1": 239, "symmetry": "A1", "area_percent_of_strongest": null, "kinetic_energy_and_motion": "Se 54%, In 46%"}, {"frequency_cm-1": 319, "symmetry": "B2", "area_percent_of_strongest": null, "kinetic_energy_and_motion": "Al 82%, Se 17%; stretches Al–Se"}, {"frequency_cm-1": 365, "symmetry": "E", "area_percent_of_strongest": null, "kinetic_energy_and_motion": "Al 84%; stretches Al–Se"}], "optical_modes_by_where_symmetry_allows_them": {"Raman": "5A1 + 3B1", "Raman and infrared": "6B2 + 11E", "neither Raman nor infrared": "3A2"}, "mean_electronic_permittivity": 7.63}, "ground_state": {"method": "r²SCAN+rVV10", "program": "dft", "energy_above_hull_meV_per_atom": 8, "magnetic_order": "none"}, "notes_on_the_results": {"notes": ["In r²SCAN+rVV10 the least direct gap is only 0.66 eV, under our limit of 0.7 eV, below which a response of third order depends strongly on the gap, and may not be converged. So the lines' areas are unsettled, and nothing that rests on them counts as a value.", "Its lines under 50 cm⁻¹ aren't counted among the strongest, in the shares or in the efficiencies. They lie close to the laser's own line, and their areas go nearly as the inverse square of an unsure frequency. As calculated, and in percent of the strongest line above 50 cm⁻¹, the area is 26 at 41 cm⁻¹.", "By the unsettled areas, the line of largest area above 50 cm⁻¹, at 195 cm⁻¹ and of symmetry A1, has an efficiency of 4390 × 10⁻⁹ per cm and steradian, and 19% of the area of all the transverse lines above 50 cm⁻¹. Together, they have 23698 × 10⁻⁹ per cm and steradian.", "The line at 160 cm⁻¹ is 81% as strong as the strongest, so a small error could make them change places.", "In the vibration at 195 cm⁻¹, with the largest move of an atom taken as 0.1 Å, the first-order changes of length include +0.10 Å for Al–Se (2.41 Å long), +0.05 Å for Cu–Se (2.42 Å long) and −0.05 to −0.03 Å for In–Se (2.56 to 2.65 Å long, and changing most at 2.56).", "For the three strongest lines above 50 cm⁻¹ by the unsettled areas, the sites with at least 15% of the kinetic energy are: Se1 (63%) and Se2 (35%) in the A1 line at 195 cm⁻¹; Se1 (56%) and Se2 (37%) in the A1 line at 160 cm⁻¹; In (46%), Se1 (29%) and Se2 (25%) in the A1 line at 239 cm⁻¹. An element's sites are numbered in the structure's order.", "With a least direct gap of only 0.66 eV in r²SCAN+rVV10, the Raman strengths are rough, and in our test a gap of 1.2 eV gave ZnO the wrong strongest line. They grow fast as a gap narrows, so any error in the gap shows in them, and a laser of 2.33 eV that is near the real gap, or above it, gives other strengths, by resonance.", "Polar modes are given at their transverse frequencies, with only the Raman area that is scattered within about 15 cm⁻¹ of those. Their longitudinal and oblique waves scatter at other frequencies, up to 372 cm⁻¹, and are left out of the lines, the total and the shares.", "A separate calculation of its harmonic spectrum, by frozen waves, found no imaginary mode at its own wavevectors."]}, "run_times": {"this_property": ["r²SCAN+rVV10 finite-difference Γ-point phonons with their ground state (14 atoms, 100 k-points): 7.1 min on 4 vCPUs (AMD EPYC 9R45).", "r²SCAN DFPT permittivity and Born charges with their ground state (14 atoms, 100 k-points, 405-point k-mesh for the density and further k-points of its own for the field's response): 2.6 min on 16 vCPUs (AMD EPYC).", "r²SCAN DFPT Raman tensors and χ⁽²⁾ with their ground state (14 atoms, 32 k-points, 726-point k-mesh for the density and further k-points of its own for the field's response): 8.9 min on 16 vCPUs (AMD EPYC 9R45).", "Together these used 3.5 vCPU-hours."]}}